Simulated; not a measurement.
{"formula": "LaMnNiC2", "space_group": "I-4m2", "property": "optical response and colour of a metal", "method": {"name": "r²SCAN", "program": "dft", "known_error": "In our tests on 21 metals, its reflectance near 633 nm missed the measured one by 4 percentage points in the median, but by 19 to 28 in copper, TiN and AuAl₂, and in an earlier test by 38 in VN."}, "notes": ["The spectrum is that of independent particles, without local fields or spin–orbit coupling. The free electrons' damping isn't calculated, but taken as 0.1 eV. The transitions between bands are smeared by 0.1 eV, and their lifetimes, which would smooth peaks and dips, are left out.", "A reflectance is a flat surface's at normal incidence, and the colour is that of its mirror reflection in daylight. They and ε are means over polarisations. The film is free-standing and has that mean ε, and the sunlight is AM1.5G. The sphere is far smaller than the wavelength, and a value for a range is a mean over photon energy. The dip is the lowest clear local minimum from 390 to 750 nm, and its place is only rough.", "r²SCAN misplaces the f levels of La, so the transitions from or to them are unreliable.", "The lowest plasmon is taken as the first energy at which ε₁ rises through zero with an ε₂ under 2, or under 5 if that zero is sharp. The strongest peak of energy loss can lie far higher. Over 8 eV ε₁ often grazes zero, so the plasmon can be many eV wide, and another zero could have counted. Its energy hasn't been tested against measurement."], "caution": "The crystal's structure or ground state is in some doubt; see the notes after the results.", "structure": {"cell": {"a": 3.407, "c": 10.69}, "sites": [["La", "2a", 0, 0, 0], ["Mn", "2c", 0, 0.5, 0.25], ["Ni", "2d", 0, 0.5, 0.75], ["C", "4e", 0, 0, 0.3392]], "relaxed_in": "r²SCAN", "starting_structure": "a guess, made by putting other elements into a known structure and scaling its cell"}, "values": {"unscreened_plasma_energy_of_free_electrons_eV": 3.58, "polarisation_of_plasmon_and_onset": "none, as they are those of the mean ε", "lowest_plasmon_eV": 12.06, "interband_onset_eV": null, "reflectance_percent": {"450 nm": 47, "550 nm": 51, "633 nm": 49, "650 nm": 50}, "permittivity_at_633_nm": {"ε1": 2.3, "ε2": 18}, "dip_in_reflectance": {"wavelength_nm": 580, "reflectance_percent": 47}, "interband_ε2": {"0.5 eV": 52, "0.75 eV": 24, "1 eV": 25, "1.25 eV": 26, "1.5 eV": 22, "2 eV": 17, "3 eV": 8.0, "5 eV": 8.9}, "colour_CIELAB": {"L*": 77, "a*": -6, "b*": 3, "C*": 7}, "sunlight_absorbed_by_an_opaque_piece_percent": 47, "daylight_through_a_10_nm_film_percent": 24, "width_of_hyperbolic_range_eV": 0.0, "absorption_of_a_small_sphere_in_water_um2_per_um3": {"400 to 700 nm": 19, "700 to 1350 nm": 6.0}, "mean_interband_ε2_from_800_to_2500_nm": 27}, "ground_state": {"method": "r²SCAN", "program": "dft", "energy_above_hull_meV_per_atom": 178, "magnetic_order": "none"}, "notes_on_the_results": {"notes": ["The mean ε₁ first rises through zero at 0.83 eV, but with an ε₂ of 24 that is too damped to count as a plasmon. The lowest zero that is sharp, or has little loss, is the plasmon at 12.06 eV.", "Up to 8 eV, the mean ε₂ of the transitions between bands has local peaks of 53 at 0.5 eV and 9.9 at 4.3 eV. It is already over 1 at 0.3 eV, the lowest energy that is looked at, so no onset is given. A clear window, in which it stays under 1 just above the plasmon, is looked for only where the plasmon lies under 5 eV.", "At 633 nm, by axis, ε is 2.5 + 21i across c and 1.9 + 12i along c. Depending on the polarisation, it reflects 53% across c and 42% along c, a contrast of 11 points.", "Between 0.5 and 5 eV, a small sphere of it in water absorbs with its most prominent peak at 2.96 eV, where its cross-section for each volume is 33 μm² per μm³ and ε is −1.4 + 9.2i for the polarisation that absorbs most. By 5 eV that cross-section has risen further, to 45. The sphere's plasmon needs ε₁ near −3.5 and a small ε₂.", "From 4.92 eV to 6.50 eV, ε₁ is negative for one polarisation and positive for another, and that is the widest of several such stretches. But to count as hyperbolic it has to be larger in size than ε₂ in both, and no such range is 0.05 eV wide. Within that stretch it comes nearest at 6.28 eV, where ε is −1.3 + 6.5i across c and 4.1 + 14i along c.", "The remaining notes are on the crystal's structure and ground state.", "The crystal's relaxation moved far from the starting structure."]}, "run_times": {"this_property": ["r²SCAN single point with independent-particle optics (5 atoms, 972 k-points, 486-point k-mesh for the optics, 71 bands, k·p interpolation between the k-points): 44 s on 4 vCPUs (AMD EPYC)."]}}